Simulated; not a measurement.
{"formula": "CuTiS2", "space_group": "R3m", "property": "optical response and colour of a metal", "method": {"name": "r²SCAN", "program": "dft", "known_error": "In our tests on 21 metals, its reflectance near 633 nm missed the measured one by 4 percentage points in the median, but by 19 to 28 in copper, TiN and AuAl₂, and in an earlier test by 38 in VN."}, "notes": ["The spectrum is that of independent particles, without local fields or spin–orbit coupling. The free electrons' damping isn't calculated, but taken as 0.1 eV. The transitions between bands are smeared by 0.1 eV, and their lifetimes, which would smooth peaks and dips, are left out.", "A reflectance is a flat surface's at normal incidence, and the colour is that of its mirror reflection in daylight. They and ε are means over polarisations. The film is free-standing and has that mean ε, and the sunlight is AM1.5G. The sphere is far smaller than the wavelength, and a value for a range is a mean over photon energy. The dip is the lowest clear local minimum from 390 to 750 nm, and its place is only rough.", "r²SCAN puts the filled d bands of Cu too high, so any transitions from them begin too low, in a true metal by some tenths of an eV. These are the figures of the magnetic order that is given, and can change much with that order. The plasma energy and colour can be far off if the moments are false.", "The lowest plasmon is taken as the first energy at which ε₁ rises through zero with an ε₂ under 2, or under 5 if that zero is sharp. The strongest peak of energy loss can lie far higher. Over 8 eV ε₁ often grazes zero, so the plasmon can be many eV wide, and another zero could have counted. Its energy hasn't been tested against measurement.", "The remaining notes are on the crystal's structure and ground state.", "Without a U, r²SCAN can turn an insulating sulfide or selenide with moments into a metal, as r²SCAN did GaV₄S₈ in our tests, though most such metals had no gap in HSE06 either.", "r²SCAN can give a metal moments that are too large, or that the real one lacks, and can choose the wrong order."], "structure": {"cell": {"a": 3.416, "c": 19.369}, "sites": [["Cu", "3a", 0, 0, 0], ["Ti", "3a", 0, 0, 0.1452], ["S", "3a", 0, 0, 0.7311], ["S", "3a", 0, 0, 0.887]], "relaxed_in": "r²SCAN", "starting_structure": "a calculated one from the Alexandria database"}, "values": {"unscreened_plasma_energy_of_free_electrons_eV": 1.6, "least_unscreened_plasma_energy_over_polarisations_eV": 1.32, "polarisation_of_plasmon_and_onset": "across c", "lowest_plasmon_eV": 20.28, "interband_onset_eV": 0.77, "reflectance_percent": {"450 nm": 34, "550 nm": 34, "633 nm": 40, "650 nm": 41}, "permittivity_at_633_nm": {"ε1": 7.8, "ε2": 12}, "dip_in_reflectance": {"wavelength_nm": 500, "reflectance_percent": 27}, "interband_ε2": {"0.5 eV": 0.0, "0.75 eV": 0.38, "1 eV": 4.3, "1.25 eV": 7.3, "1.5 eV": 15, "2 eV": 12, "3 eV": 11, "5 eV": 5.8}, "colour_CIELAB": {"L*": 65, "a*": 10, "b*": 1, "C*": 10}, "sunlight_absorbed_by_an_opaque_piece_percent": 62, "daylight_through_a_10_nm_film_percent": 45, "width_of_hyperbolic_range_eV": 0.0, "absorption_of_a_small_sphere_in_water_um2_per_um3": {"400 to 700 nm": 11, "700 to 1350 nm": 3.4}, "mean_interband_ε2_from_800_to_2500_nm": 5.6}, "ground_state": {"method": "r²SCAN", "program": "dft", "energy_above_hull_meV_per_atom": 86, "magnetic_order": "ferromagnetic"}, "notes_on_the_results": {"notes": ["The free electrons' plasma energy is 1.60 eV (1.7 across c and 1.3 along c). The plasmon is given for light polarised across c, where the crystal conducts best. That polarisation's ε₁ first rises through zero at 0.42 eV, but with an ε₂ of 3.7 that is too damped to count as a plasmon. With such a loss a zero counts only if its width is under a fifth of its energy, and this one's width is 0.10 eV, which depends on the assumed damping. The lowest zero that is sharp, or has little loss, is the plasmon at 20.28 eV.", "Up to 8 eV, the mean ε₂ of the transitions between bands has local peaks of 15 at 1.5 eV, 12 at 3.2 eV and 7.7 at 6.2 eV. For light polarised across c, the ε₂ of the transitions between bands first reaches 1 at 0.77 eV. A clear window, in which it stays under 1 just above the plasmon, is looked for only where the plasmon lies under 5 eV.", "Between 0.5 and 5 eV, a small sphere of it in water absorbs with its most prominent peak at 2.29 eV, where its cross-section for each volume is 16 μm² per μm³ and ε is 2.6 + 7.2i for the polarisation that absorbs most. By 5 eV that cross-section has risen further, to 50. The sphere's plasmon needs ε₁ near −3.5 and a small ε₂.", "From 7.20 eV to 7.50 eV, ε₁ is negative for one polarisation and positive for another, and that is the widest of several such stretches. But to count as hyperbolic it has to be larger in size than ε₂ in both, and no such range is 0.05 eV wide. Within that stretch it comes nearest at 7.32 eV, where ε is −0.28 + 5.4i across c and 0.49 + 5.9i along c."]}, "run_times": {"this_property": ["r²SCAN single point with independent-particle optics (4 atoms, 3,200 k-points, 48 bands, k·p interpolation between the k-points, spin-polarised): 2.4 min on 4 vCPUs (AMD EPYC)."]}}